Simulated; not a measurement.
{"formula": "Ba5As3H", "space_group": "P6_3/mcm", "property": "spin–orbit splittings at the band edges", "method": {"name": "r²SCAN with spin–orbit coupling", "program": "dft", "known_error": "In our tests on 11 semiconductors with no atom heavier than tellurium, r²SCAN's split-off energies were typically 5% under the measured ones (in Carrier and Wei, arXiv:cond-mat/0403409), while its gaps are usually too narrow, and its spin splittings have had only one test against measurement (Sakano et al., arXiv:1205.3005)."}, "notes": ["The bands, and so the gap, were made self-consistent with spin–orbit coupling, with no atom moved.", "The crystal has an inversion, which with time reversal keeps every level twofold, so no band's spins are split."], "caution": "The crystal's structure or ground state is in some doubt; see the notes after the results.", "values": {"r²SCAN_gap_without_the_coupling_eV": 0.91, "r²SCAN_gap_with_the_coupling_eV": 0.9, "valence_top_at": "Γ", "conduction_bottom_at": "Γ", "valence_spin_splitting_meV": 0, "valence_spin_splitting_coefficient_α_eV_Å": 0, "conduction_spin_splitting_meV": 0, "conduction_spin_splitting_coefficient_α_eV_Å": 0}, "structure": {"cell": {"a": 9.435, "c": 7.482}, "sites": [["Ba", "4d", "1/3", "2/3", 0], ["Ba", "6g", 0.2504, 0, 0.25], ["As", "6g", 0.6065, 0, 0.25], ["H", "2b", 0, 0, 0]], "relaxed_in": "r²SCAN+rVV10", "starting_structure": "a guess, made by putting other elements into another crystal's structure, and relaxing or resizing it with learned potentials"}, "ground_state": {"method": "r²SCAN+rVV10", "program": "dft", "energy_above_hull_meV_per_atom": 0, "magnetic_order": "none"}, "notes_on_the_results": {"notes": ["Without the coupling, neither edge is a threefold level that lies clear of the other bands, so no split-off energy is given.", "The remaining notes are on the crystal's structure and ground state.", "At its size, the gap in r²SCAN+rVV10 is typically 20 to 40% too narrow, by our tests, and can be under half the real one."]}, "run_times": {"this_property": ["r²SCAN single point, 2 runs (18 atoms): 15 s (3×3×3 k-mesh) and 15 s (80 k-points) on 4 vCPUs (Intel Xeon).", "r²SCAN single point with band energies (18 atoms, 80 k-points, bands at 40 k-points): 12 s on 16 vCPUs (Intel Xeon).", "r²SCAN single point with band energies (18 atoms, 80 k-points, bands at 3 k-points): 17 s on 4 vCPUs (Intel Xeon).", "r²SCAN+SOC single point with band energies (18 atoms, 36 k-points, with a search for the band edges over many further k-points): 32 s on 16 vCPUs (Intel Xeon).", "Together these used 15 vCPU-minutes."]}}